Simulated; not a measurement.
{"formula": "Lu3AgO6", "space_group": "P-1", "property": "band gap", "method": {"name": "HSE06, without phonons or spin–orbit coupling, but for the values that name the coupling", "program": "dft", "known_error": "In our one test on a compound with trivalent Cu, Ag or Au, the mixed-valent AgO, HSE06's gap was a few tenths of an eV narrower than the measured one, though it often overstates other metals' gaps between d levels."}, "notes": ["Coordinates of k are in the reciprocal axes of the conventional cell."], "structure": {"cell": {"a": 3.455, "b": 5.457, "c": 6.955, "alpha": 89.39, "beta": 77.22, "gamma": 88.67}, "sites": [["Ag", "1a", 0, 0, 0], ["Lu", "1b", 0, 0, 0.5], ["Lu", "2i", 0.3851, 0.5326, 0.7635], ["O", "2i", 0.1313, 0.1971, 0.2163], ["O", "2i", 0.1709, 0.6776, 0.1027], ["O", "2i", 0.474, 0.2567, 0.534]], "relaxed_in": "r²SCAN", "starting_structure": "a guess, made by putting other elements into another crystal's structure, and relaxing or resizing it with learned potentials"}, "values": {"band_gap_eV": 2.19, "gap_type": "indirect", "valence_top_at": "Γ", "conduction_bottom_at": "zone-boundary point k = (0, 0.5, 0)", "least_direct_gap_eV": 2.44, "least_direct_gap_at": "zone-boundary point k = (0, 0.5, 0)", "band_gap_with_spin_orbit_eV": 2.11}, "ground_state": {"method": "r²SCAN", "program": "dft", "energy_above_hull_meV_per_atom": 0, "band_gap_eV": 1.0, "magnetic_order": "none"}, "notes_on_the_results": {"notes": ["The gap with spin–orbit coupling is HSE06's, less the 0.08 eV that the coupling takes from the gap in r²SCAN on this structure.", "In hindsight, the test on AgO probably shows no error of HSE06's."]}, "run_times": {"this_property": ["HSE06 single point (10 atoms, 128 k-points): 25 s on 16 vCPUs (Intel Xeon).", "r²SCAN+SOC single point with band energies (10 atoms, 84 k-points, with a search for the band edges over many further k-points): 19 s on 16 vCPUs (Intel Xeon).", "Together these used 12 vCPU-minutes.", "Of these, the runs added for a study of the band edges with spin–orbit coupling (methods run: r²SCAN+SOC) used 5.1 vCPU-minutes.", "A calculation may also rest on runs that weren't added for it."]}}